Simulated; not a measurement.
{"formula": "Bi2BrF5", "space_group": "Immm", "property": "electric field gradients and quadrupole couplings", "method": {"name": "r²SCAN", "program": "dft", "known_error": "In our tests on 74 crystals, 83 quadrupole couplings of various elements lay typically 10% from the measured ones, and within 25% four times in five, though small ones can be far off."}, "notes": ["The gradients are for atoms at rest. Vzz is the tensor's principal value of largest size. A coupling is the size of eQVzz/h, for the isotope's tabulated quadrupole moment Q (Stone, IAEA, INDC(NDS)-0833, 2021, and for Bi arXiv:2503.19488). A site's number counts its element's sites in the structure's order. The gradients are calculated with harder PAW data than usual, which can change the gradients at elements other than Bi by about a tenth.", "Spin–orbit coupling is left out, which can move the gradients at and beside Bi. In our tests it moved some heavy elements' by next to nothing, and Bi's in Bi₂Se₃ by over half.", "The remaining notes are on the crystal's structure and ground state.", "Without spin–orbit coupling, the gap in r²SCAN of a compound of Pb, Bi or Po can be far wider than the real one, as it is in PbTe and Bi₂Te₃.", "With spin–orbit coupling a gap in r²SCAN is usually too narrow, so it needn't be nearer the real one than the gap without."], "values": {"sites": {"Bi": {"Vzz_1e21_V_per_m2": 11.8, "asymmetry": 0.72, "Vzz_axis": "along b", "isotope": "209Bi", "quadrupole_coupling_size_MHz": 120, "highest_NQR_line_MHz": 19.2}, "Br": {"Vzz_1e21_V_per_m2": -19.9, "asymmetry": 0.35, "isotope": "79Br", "quadrupole_coupling_size_MHz": 149, "highest_NQR_line_MHz": 75.8}, "F1": {"Vzz_1e21_V_per_m2": 14.5, "asymmetry": 0.14}, "F2": {"Vzz_1e21_V_per_m2": -5.76, "asymmetry": 0.1}}}, "structure": {"cell": {"a": 3.9, "b": 7.196, "c": 9.411}, "sites": [["Bi", "4i", 0, 0, 0.2664], ["Br", "2b", 0, 0.5, 0.5], ["F", "2c", 0.5, 0.5, 0], ["F", "8l", 0, 0.3213, 0.1796]], "relaxed_in": "r²SCAN", "starting_structure": "a calculated one from the Alexandria database"}, "ground_state": {"method": "r²SCAN", "program": "dft", "energy_above_hull_meV_per_atom": 34, "magnetic_order": "none"}, "notes_on_the_results": {"notes": ["By Löwdin's projections, Bi's p orbital along the axis of Vzz holds 0.41 electrons, and the two across it 0.46 each on average. These counts move charge from anions to cations, so they compare only between sites with like neighbours, and to about 0.03 electron. In our tests an imbalance of under 0.2 electron followed the gradient poorly."]}, "run_times": {"this_property": ["r²SCAN single point with electric field gradients (8 atoms, 288 k-points, 800 eV cutoff): 9 s on 4 vCPUs (AMD EPYC).", "r²SCAN single point (8 atoms, 288 k-points): 6 s on 4 vCPUs (AMD EPYC).", "Together these used 60 vCPU-seconds."]}}